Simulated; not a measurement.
{"formula": "Sr2Ni3CuSb4", "space_group": "P-4m2", "property": "orbital make-up of the electronic states", "method": {"name": "r²SCAN, with Löwdin's projections of the states", "program": "our DFT code", "known_error": "In our tests on 61 crystals, our DFT code and VASP agreed within 0.05 eV on a centre and 1 point on a share nine times in ten, but another choice of orbitals often changes a share by 10 to 60% of itself, and typically moves a centre by 0.1 eV, or by 0.3 for an early metal's d and 0.7 for a metal's p."}, "notes": ["Our DFT code projects the states on free atoms' orbitals, made orthogonal by Löwdin's method, and our own script averages over energy, so counts and shares are approximate.", "A shell's centre is the mean energy of the middle 80% of its filled states, over all its element's atoms, and its marks are the means around their 10% and 90% points. Its count includes its share of the bonds, so a formally empty shell has one too.", "Energies are from the Fermi level, and states are counted down to −12 eV, or −17 for Sb 5s and Sb 5p. A shell may have gaps between its marks, so its centre is a mean and needn't be a level. Weight in a distant band can pull a mark far out, and the centre too.", "Densities of states are of both spins, and are converged to about 5%, except beside narrow peaks and in dips. Those at the Fermi level are averaged over about 0.1 eV, so beside a steep edge they take in its tail.", "The rest of the states lies in shells that aren't named, such as most elements' outer s, or in no orbital, as between the atoms. Most metals' empty p shells aren't projected on, so their neighbours' counts and shares take in part of that weight.", "The empty d shell of Sr is projected on for the shares, and not for the counts.", "The d shell of Sr is wide enough to take in part of the neighbours' states, so its weight at the Fermi level can be too high.", "These states are calculated without spin–orbit coupling, which would split Sb 5p."], "structure": {"cell": {"a": 4.509, "c": 10.326}, "sites": [["Sr", "2g", 0, 0.5, 0.2431], ["Ni", "1a", 0, 0, 0], ["Ni", "2g", 0, 0.5, 0.6205], ["Cu", "1b", 0.5, 0.5, 0], ["Sb", "1c", 0.5, 0.5, 0.5], ["Sb", "1d", 0, 0, 0.5], ["Sb", "2g", 0, 0.5, 0.8687]], "relaxed_in": "r²SCAN", "starting_structure": "a calculated one from the Alexandria database"}, "values": {"filled_shells": {"Ni 3d": {"electrons_per_atom": 9.0, "centre_eV": -1.76, "lower_mark_eV": -3.2, "upper_mark_eV": -0.7}, "Cu 3d": {"electrons_per_atom": 9.8, "centre_eV": -3.15, "lower_mark_eV": -3.9, "upper_mark_eV": -2.2}, "Sb 5s": {"electrons_per_atom": 1.7, "centre_eV": -9.78, "lower_mark_eV": -11.5, "upper_mark_eV": -4.9}, "Sb 5p": {"electrons_per_atom": 4.0, "centre_eV": -3.4, "lower_mark_eV": -5.8, "upper_mark_eV": -0.8}}, "states_at_the_fermi_level_per_eV_per_atom": 0.46, "mean_states_per_eV_per_atom_in_ranges_from_the_fermi_level": {"−1.5 to 0 eV": 0.95, "−0.3 to 0 eV": 0.54, "0 to 0.3 eV": 0.41, "0 to 1.5 eV": 0.3}, "shares_at_the_fermi_level_percent": {"Ni 3d": 40, "Sb 5p": 34, "Sr 4d": 12, "Sb 5s": 4, "Cu 3d": 3, "the rest": 7}, "states_at_the_fermi_level_per_eV_per_atom_of_its_element": {"Sr 4d": 0.27, "Ni 3d": 0.62, "Cu 3d": 0.12, "Sb 5s": 0.045, "Sb 5p": 0.39}}, "ground_state": {"method": "r²SCAN", "program": "our DFT code", "energy_above_hull_meV_per_atom": 25, "magnetic_order": "none"}, "notes_on_the_results": {"notes": ["Within 1.5 eV of the Fermi level the density of states, per eV and atom and averaged over about 0.1 eV, is highest (1.55) at −1.35 eV. Within 1.5 eV of the Fermi level it is lowest (0.17) at +1.25 eV."]}, "run_times": {"this_property": ["Our DFT code, r²SCAN single point with density of states, 2 runs (10 atoms, 256 k-points, 1,575-point k-mesh for the density of states): 43 to 47 s each on 16 vCPUs (AMD EPYC).", "Of these, the runs added for the analysis of the shells (methods run: r²SCAN) used 11 vCPU-minutes.", "Of these, the runs added for the analysis of the Fermi level (methods run: r²SCAN) used 13 vCPU-minutes.", "A calculation may also rest on runs that weren't added for it."]}}